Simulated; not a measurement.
{"formula": "Ag2SnCl4", "space_group": "I4_1/amd", "property": "relaxed structure and formation energy", "method": {"name": "r²SCAN+rVV10", "program": "dft"}, "notes": ["A learned potential took the relaxation's first steps, and DFT finished it. No distortion of lower symmetry was looked for, except any that an order of spins or orbitals brings, so the crystal may be unstable against one.", "The values with spin–orbit coupling rest on a further run, with no atom moved. All the others leave it out.", "The hull is built from a list of measured and predicted phases of these elements, in the same method. Most of those were relaxed by a learned potential and then loosely by DFT, which in a few left the potential's cell as it was.", "In our tests the cohesive energies of 22 transition metals missed by 0.4 eV per atom on average, and a compound carries its elements' errors in proportion.", "The formation energy is relative to fcc Ag, grey Sn and Cl₂ molecules.", "Our list of phases has no other structure of this formula, so none was compared.", "r²SCAN+rVV10 puts Cu's and Ag's filled d levels too high, so such a compound's gap is typically 1 to 2 eV too narrow, and can close."], "values": {"formation_energy_eV_per_atom": -0.864, "energy_above_hull_meV_per_atom": 43, "cohesive_energy_eV_per_atom": 3.01, "band_gap_eV": 2.25, "gap_is_direct": false, "least_direct_gap_eV": 2.51, "density_g_per_cm3": 4.75, "volume_Å3_per_atom": 23.77, "magnetic_order": "none", "formation_energy_with_spin_orbit_eV_per_atom": -0.856, "band_gap_with_spin_orbit_eV": 2.2, "least_direct_gap_with_spin_orbit_eV": 2.46, "dimensions_of_bonding": 3, "is_polar": false, "nearest_neighbours_Å": {"Ag–Cl": 2.64, "Sn–Cl": 2.82}, "neighbours": {"Ag": "6 Cl (2 at 2.64 and 4 at 2.82 Å) [AgCl₆ octahedron, angles 73 to 107°]", "Sn": "8 Cl (4 at 2.82 and 4 at 3.18 Å)", "Cl": "3 Ag (1 at 2.64 and 2 at 2.82 Å) and 2 Sn at 2.82 and 3.18 Å"}, "shortest_distances_of_other_pairs_Å": {"Ag–Ag": 3.78, "Ag–Sn": 3.87}, "lowest_mixture_of_other_formulas": [{"formula": "AgCl", "space_group": "Fm-3m", "share_of_atoms": 0.571, "formation_energy_eV_per_atom": -0.673, "structure_is_from": "the Materials Project"}, {"formula": "SnCl2", "space_group": "Pnma", "share_of_atoms": 0.429, "formation_energy_eV_per_atom": -1.218, "structure_is_from": "the Materials Project"}], "energy_above_that_mixture_meV_per_atom": 43}, "structure": {"origin_choice": 2, "cell": {"a": 8.869, "c": 8.459}, "sites": [["Ag", "8c", 0, 0, 0], ["Sn", "4b", 0, 0.25, 0.375], ["Cl", "16h", 0, 0.0612, 0.6945]], "relaxed_in": "r²SCAN+rVV10", "before_relaxation": {"source": "a calculated one from the Alexandria database", "space_group": "I4_1/amd", "origin_choice": 2, "cell": {"a": 9.036, "c": 8.582}, "sites": [["Ag", "8c", 0, 0, 0], ["Sn", "4b", 0, 0.25, 0.375], ["Cl", "16h", 0, 0.0585, 0.6968]]}}, "notes_on_the_results": {"notes": ["Through its 6 Cl, Ag shares faces with 2 Sn, edges with 6 Ag, and corners with 6 Sn. Through its 8 Cl, Sn shares faces with 4 Ag, edges with 4 Sn, and corners with 12 Ag.", "No moments survive from a start with parallel spins.", "The band gap is indirect, from a point near k = (0.43, 0.43, 0.56) to a point near k = (0, 0, 0.22). The least direct gap lies at a point near k = (0, 0, 0.29). Here k is in the reciprocal axes of the conventional cell."], "on_the_method": {"known_error": "On compounds with a large volume per atom in our tests, it missed measured formation enthalpies by 0.06 eV per atom and volumes by 1.7% on average. Its competing phases and elements may have used any of our builds. Put on one zero, their energies agreed within 0.13 meV per atom in nine of ten, but about one magnetic run in fifty ended in another state."}}, "run_times": {"relaxation_and_ground_state": ["The learned potential PET-MAD, first guess at the structure, which DFT may not use (14 atoms): 11 s on 4 vCPUs (AMD EPYC).", "r²SCAN+rVV10 single point, 3 runs (14 atoms): from 9 s (3×3×3 k-mesh) to 14 s (3×3×3 k-mesh, spin-polarised) on 4 vCPUs (Intel Xeon), summing to 33 s.", "r²SCAN+rVV10 relaxation (14 atoms, 3×3×3 k-mesh, 5 steps): 8 s on 4 vCPUs (AMD EPYC).", "r²SCAN+rVV10 single point with band energies, 3 runs (14 atoms, 3×3×3 k-mesh): from 6 s (bands at 38 k-points) to 11 s (bands at 37 k-points) on 16 vCPUs (Intel Xeon), summing to 24 s.", "r²SCAN+rVV10 single point with band energies (14 atoms, 3×3×3 k-mesh, bands at 26 k-points): 13 s on 4 vCPUs (Intel Xeon).", "r²SCAN+rVV10+SOC single point with band energies (14 atoms, 3×3×3 k-mesh, bands at 13 k-points): 14 s on 16 vCPUs (Intel Xeon).", "Together these used 14 vCPU-minutes."]}}